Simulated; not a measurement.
{"formula": "Ba2Au2BiAs", "space_group": "P-6m2", "property": "relaxed structure and formation energy", "method": {"name": "r²SCAN+rVV10", "program": "our DFT code"}, "notes": ["A learned potential took the relaxation's first steps, and DFT finished it. No distortion of lower symmetry was looked for, except any that an order of spins or orbitals brings, so the crystal may be unstable against one.", "The values with spin–orbit coupling rest on a further run, with no atom moved. All the others leave it out. In our tests on six compounds, our DFT code and VASP differed by 0.01 eV per atom on average in the coupling's effect on the formation energy.", "The hull is built from a list of measured and predicted phases of these elements, in the same method. Most of those were relaxed by a learned potential and then loosely by DFT, which in a few left the potential's cell as it was.", "In our tests the cohesive energies of 22 transition metals missed by 0.4 eV per atom on average, and a compound carries its elements' errors in proportion.", "A label such as Au1 counts that element's sites, in the structure's order.", "The formation energy is relative to bcc Ba, fcc Au, rhombohedral Bi and grey As.", "Our list of phases has no other structure of this formula, so none was compared."], "caution": "Some of these results are doubtful; see the notes after them.", "structure": {"cell": {"a": 4.75, "c": 9.14}, "sites": [["Ba", "2g", 0, 0, 0.2364], ["Au", "1c", "1/3", "2/3", 0], ["Au", "1f", "2/3", "1/3", 0.5], ["Bi", "1d", "1/3", "2/3", 0.5], ["As", "1e", "2/3", "1/3", 0]], "relaxed_in": "r²SCAN+rVV10", "before_relaxation": {"source": "a calculated one from the Open Quantum Materials Database", "space_group": "P-6m2", "cell": {"a": 4.818, "c": 9.322}, "sites": [["Ba", "2g", 0, 0, 0.2352], ["Au", "1c", "1/3", "2/3", 0], ["Au", "1f", "2/3", "1/3", 0.5], ["Bi", "1d", "1/3", "2/3", 0.5], ["As", "1e", "2/3", "1/3", 0]]}}, "values": {"formation_energy_eV_per_atom": -0.965, "energy_above_hull_meV_per_atom": 34, "cohesive_energy_eV_per_atom": 3.91, "band_gap_eV": 0.0, "states_at_fermi_level_per_eV_per_atom": 0.06, "unenhanced_sommerfeld_coefficient_mJ_per_K2_per_mol_of_atoms": 0.14, "density_g_per_cm3": 8.85, "volume_Å3_per_atom": 29.77, "magnetic_order": "none", "formation_energy_with_spin_orbit_eV_per_atom": -0.952, "band_gap_with_spin_orbit_eV": 0.0, "states_at_fermi_level_with_spin_orbit_per_eV_per_atom": null, "dimensions_of_bonding": 3, "is_polar": false, "nearest_neighbours_Å": {"Au–As": 2.74, "Au–Bi": 2.74, "Ba–Au": 3.49}, "neighbours": {"Ba": "6 Au (3 at 3.49 and 3 at 3.65 Å), 3 As at 3.49 Å and 3 Bi at 3.65 Å", "Au1": "3 As at 2.74 Å and 6 Ba at 3.49 Å [AuAs₃ trigonal plane]", "Au2": "3 Bi at 2.74 Å and 6 Ba at 3.65 Å", "Bi": "3 Au at 2.74 Å and 6 Ba at 3.65 Å", "As": "3 Au at 2.74 Å and 6 Ba at 3.49 Å"}, "lowest_mixture_of_other_formulas": [{"formula": "BaAuAs", "space_group": "P6_3/mmc", "share_of_atoms": 0.5, "formation_energy_eV_per_atom": -1.08, "structure_is_from": "the Materials Project"}, {"formula": "BaAuBi", "space_group": "P6_3/mmc", "share_of_atoms": 0.5, "formation_energy_eV_per_atom": -0.918}], "energy_above_that_mixture_meV_per_atom": 34}, "notes_on_the_results": {"notes": ["The states at the Fermi level are averaged over about 0.1 eV. Its bands overlap so little that this average may be what gives it most of them, so they and the Sommerfeld coefficient are only rough.", "Through its 3 As, Ba shares a face with 1 Ba, edges with 3 Au, and corners with 12 Ba (Ba–As–Ba 86 to 134°) and 3 Au. Through its 3 As, Au1 shares edges with 6 Ba, and corners with 6 Ba and 6 Au (Au–As–Au 120°). That count leaves out Bi.", "No moments survive from a start with parallel spins.", "Any gap is under 0.05 eV, as the valence and conduction bands touch or nearly do. They are at most 0.02 eV apart.", "With spin–orbit coupling it has no gap, as the valence and conduction bands overlap by at least 0.14 eV.", "Its bands, in r²SCAN+rVV10, touch or overlap only slightly, and that functional can close a real gap.", "No value is given for the states at the Fermi level with spin–orbit coupling, since the k-mesh may be too coarse for them."], "on_the_method": {"known_error": "On compounds with a large volume per atom in our tests, it missed measured formation enthalpies by 0.06 eV per atom and volumes by 1.7% on average. Its competing phases and elements may have used any of our builds. Put on one zero, their energies agreed within 0.13 meV per atom in nine of ten, but about one magnetic run in fifty ended in another state."}}, "run_times": {"relaxation_and_ground_state": ["The learned potential PET-MAD, first guess at the structure, which DFT may not use (6 atoms): 10 s on 4 vCPUs (AMD EPYC).", "Our DFT code, r²SCAN+rVV10 single point, 2 runs (6 atoms): 11 s (75 k-points, spin-polarised) and 15 s (256 k-points) on 4 vCPUs (AMD EPYC).", "Our DFT code, r²SCAN+rVV10 relaxation (6 atoms, 144 k-points, 5 steps): 19 s on 4 vCPUs (AMD EPYC).", "Our DFT code, r²SCAN+rVV10 single point with band energies, 2 runs (6 atoms, 196 k-points): 10 s (bands at 16 k-points) and 24 s (bands at 85 k-points) on 4 vCPUs (AMD EPYC).", "Our DFT code, r²SCAN+rVV10 single point with band energies (6 atoms, 196 k-points, bands at 332 k-points): 13 s on 16 vCPUs (AMD EPYC).", "Our DFT code, r²SCAN+rVV10 single point with density of states (6 atoms, 144 k-points, 1,152-point k-mesh for the density of states): 18 s on 4 vCPUs (AMD EPYC).", "Our DFT code, r²SCAN+rVV10+SOC single point with density of states (6 atoms, 144 k-points, 1,152-point k-mesh for the density of states): 51 s on 16 vCPUs (AMD EPYC).", "Our DFT code, r²SCAN+rVV10+SOC single point with band energies (6 atoms, 144 k-points, bands at 9 k-points): 10 s on 16 vCPUs (AMD EPYC).", "Together these used 27 vCPU-minutes."]}}